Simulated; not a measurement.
{"formula": "ErVO4", "space_group": "I4_1/amd", "property": "relaxed structure and ground state", "method": {"name": "LDA", "program": "our DFT code", "in_general": "The crystal is relaxed with density functional theory in our DFT code, a plane-wave PAW code, using LDA, the local density approximation, with spin. DFT starts from a learned potential's guess (PET-MAD or PET-OMat) where that lies near the starting structure, and from the starting structure too where the guess goes far. A few collinear magnetic orders are tried wherever a moment survives, and the relaxation keeps the starting symmetry unless such an order lowers it. All this is at 0 K, for perfectly ordered crystals, without zero-point energy, spin–orbit coupling, a Hubbard U or long-range dispersion forces.", "caveats": ["Holding 4f in the core can leave false steps in formation energy against La and Lu, which keep it in the valence. We haven't measured them in LDA. A frozen 4f shell overstates the lanthanides' contraction. In our r²SCAN tests against measured cells, insulators' volumes were typically 2% too large with Pr or Nd and 1 to 2% too small with Dy to Tm, against 0.5% too large with Y, La or Lu.", "Its PAW files were made for PBE, and in tests two programs' LDA formation energies typically differed by 0.01 eV per atom, and by 0.02 in oxides.", "Our PAW files hold the 4f electrons of Er in the core, as those of a trivalent ion, so its 4f moments and levels are left out unless a method treats that shell by name."]}, "notes": ["Er is calculated as trivalent, with its 4f electrons held in the core, so their moment and levels are left out. Its PAW file is pslibrary's, regenerated by Quantum ESPRESSO 7.5's atomic code with an added f projector that was set by agreement with VASP.", "Holding 4f in the core can leave false steps in formation energy against La and Lu, which keep it in the valence. We haven't measured them in LDA. A frozen 4f shell overstates the lanthanides' contraction. In our r²SCAN tests against measured cells, insulators' volumes were typically 2% too large with Pr or Nd and 1 to 2% too small with Dy to Tm, against 0.5% too large with Y, La or Lu."], "structure": {"origin_choice": 2, "cell": {"a": 6.974, "c": 6.136}, "sites": [["Er", "4a", 0, 0.75, 0.125], ["V", "4b", 0, 0.25, 0.375], ["O", "16h", 0, 0.0637, 0.1978]], "relaxed_in": "LDA", "starting_structure": "a measured one from the Crystallography Open Database", "before_relaxation": {"space_group": "I4_1/amd", "origin_choice": 2, "cell": {"a": 7.098, "c": 6.272}, "sites": [["Er", "4a", 0, 0.75, 0.125], ["V", "4b", 0, 0.25, 0.375], ["O", "16h", 0, 0.063, 0.2]]}}, "values": {"volume_Å3_per_atom": 12.43, "density_g_per_cm3": 6.28, "formation_energy_eV_per_atom": -3.365, "band_gap_eV": 2.92, "least_direct_gap_eV": 2.92, "magnetic_order_without_4f_moments": "none"}, "measured": ["Measured at an unlisted temperature: a = 7.098 Å and c = 6.272 Å (Baglio and Sovers, Journal of Solid State Chemistry 3, 458, 1971; COD 1527109). The relaxed volume is 5.6% smaller. In the measured cell, the relaxed fractional coordinates put every atom within 0.02 Å of its measured place."], "notes_on_the_results": {"notes": ["Relaxed ErVO₄: space group I4_1/amd, 12 atoms in the primitive cell, 12.43 Å³ per atom, 6.28 g/cm³", "Neighbours: Er has 8 O (4 at 2.23 and 4 at 2.37 Å). V has 4 O at 1.69 Å [VO₄ tetrahedron, angles 100 to 114°]. O has 1 V at 1.69 Å and 2 Er at 2.23 and 2.37 Å. The shortest Er–V distance is 3.07 Å, Er–Er 3.81 Å and V–V 3.81 Å.", "Formation energy: −3.365 eV per atom, from hcp Er (space group P6_3/mmc), bcc V (space group Im-3m) and O₂ molecules.", "Magnetism: no moments survive from a start with parallel spins. Er's 4f moment is left out, since its 4f electrons are held in the core.", "Band gap (LDA): 2.92 eV, direct, at Γ."]}, "run_times": {"this_calculation": ["The learned potential PET-OMat, first guess at the structure, which DFT may not use (12 atoms): 9 s on 4 vCPUs (AMD EPYC).", "Our DFT code, LDA single point, 2 runs (12 atoms): 3 s (4×4×4 k-mesh, spin-polarised) and 3 s (256 k-points) on 4 vCPUs (AMD EPYC).", "Our DFT code, LDA relaxation (12 atoms, 4×4×4 k-mesh, 5 steps): 6 s on 4 vCPUs (AMD EPYC).", "Our DFT code, LDA single point with band energies, 2 runs (12 atoms, 4×4×4 k-mesh): 2 s (bands at 9 k-points) and 4 s (bands at 60 k-points) on 4 vCPUs (AMD EPYC).", "Together these used 1.8 vCPU-minutes."]}}